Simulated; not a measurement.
{"formula": "Ag(O2)F", "space_group": "Cmcm", "property": "lattice thermal conductivity", "of": {"temperature_K": 300}, "method": {"name": "the phonons' Boltzmann equation by relaxation times, with three-phonon and isotope scattering but none by spins, and wave-like tunnelling between branches, on forces from r²SCAN+rVV10", "program": "The DFT code and phono3py 4.13, with our own scripts for the force constants", "known_error": "In our tests near 300 K, some in PBEsol, crystals that were too anharmonic for this method or had imaginary modes came out at 0.3 to 4 times the measured value."}, "notes": ["The crystal is taken as perfectly ordered, and any mixing of its elements on one kind of site, as in a solid solution, would usually lower the conductivity, and greatly if their masses differ widely.", "Wavevectors q are in the reciprocal axes of the conventional cell.", "The remaining notes are on the crystal's structure and ground state.", "Where the moments lie on non-metals, the gap in r²SCAN+rVV10 can be far narrower than a hybrid functional's.", "r²SCAN+rVV10 can choose the wrong magnetic order, or give one to a crystal that really has none."], "caution": "Some of these results are doubtful; see the notes after them.", "structure": {"cell": {"a": 4.219, "b": 11.261, "c": 4.365}, "sites": [["Ag", "4c", 0, 0.166, 0.25], ["O", "8g", 0.1441, 0.4435, 0.25], ["F", "4c", 0, 0.7129, 0.25]], "relaxed_in": "r²SCAN+rVV10", "starting_structure": "a calculated one from the Materials Project"}, "values": {"conductivity_W_per_m_K": null}, "ground_state": {"method": "r²SCAN+rVV10", "program": "dft", "energy_above_hull_meV_per_atom": 70, "magnetic_order": "antiferromagnetic"}, "notes_on_the_results": {"notes": ["The conductivity isn't settled, since the fitted force constants give imaginary phonons, among them one of 29i cm⁻¹ at q = (3/13, 1, 3/11) (in the Brillouin zone of Cmcm), with 48% of its kinetic energy on O, 42% on Ag and 10% on F, so the crystal may be unstable at 0 K in this method, though the error from the fit or the k-points can be as large in a soft mode.", "With the imaginary modes simply left out, phono3py gives 0.79 W/(m K) at 300 K, as a mean over directions, with principal values from 0.37 to 1.4. That is by relaxation times and tunnelling, and without four-phonon scattering. It may be far off, and counts as no value. In our test in DFT, five real crystals with modes of up to 110i cm⁻¹ came out at 0.3 to 1.9 times their measured conductivities.", "The forces are those of the antiferromagnetic state that was calculated, at 0 K. Its spins then have less symmetry than the crystal, so the fit averages the force constants over their domains, and misses the harmonic forces by 13.5%. Heat that the spins carry is left out, and so is their scattering of phonons. That scattering would lower the lattice's part, above all where the spins are disordered. In our test at 300 K, MnF₂, MnO and MnTe, and NiO and Fe₂O₃ with a U, came out at 0.7 to 1.4 times their measured conductivities, but Cr₂O₃ at 3.4 times.", "Its harmonic spectrum, by frozen waves, leaves it unsettled whether any mode is imaginary. The lowest came out at 9i cm⁻¹ at q = (0, 1, 1/4).", "The remaining notes are on the crystal's structure and ground state.", "The crystal's relaxation moved far from the starting structure.", "The crystal's relaxation began in space group C2/m with 8 atoms in the primitive cell, and ended within 0.03 Å of the higher symmetry of space group Cmcm."]}, "run_times": {"this_property": ["Drawing of randomly displaced supercells: 1 s on 4 vCPUs (Intel Xeon).", "r²SCAN+rVV10 single point, 72 runs (spin-polarised): from 11 s (48 atoms, 12 k-points) to 3.2 min (48 atoms, 3×3×3 k-mesh) on 16 vCPUs, summing to 41 min.", "PBEsol single point, 2 runs: 17 s (16 atoms, 54 k-points, spin-polarised) and 19 s (8 atoms, 360 k-points) on 4 vCPUs (Intel Xeon).", "PBEsol single point (16 atoms, 192 k-points): 9 s on 16 vCPUs (Intel Xeon).", "PBEsol relaxation, 4 runs (16 atoms): from 11 s (80 k-points, 2 steps) to 1.8 min (96 k-points, spin-polarised, 27 steps) on 16 vCPUs, summing to 2.8 min.", "PBEsol single point with band energies (8 atoms, 200 k-points, bands at 537 k-points): 9 s on 16 vCPUs (Intel Xeon).", "PBEsol single point with band energies, 3 runs (8 atoms, 200 k-points): from 12 s (bands at 7 k-points) to 13 s (bands at 30 k-points) on 4 vCPUs (Intel Xeon), summing to 38 s.", "PBEsol DFPT permittivity and Born charges with their ground state (8 atoms, 200 k-points, further k-points of its own for the field's response): 13 s on 16 vCPUs (AMD EPYC).", "phono3py, harmonic phonons, after a fit of force constants to given forces (8 atoms, 1,430 q-points): 26 s on 16 vCPUs (AMD EPYC).", "phono3py, phonon Boltzmann transport by relaxation times with three-phonon scattering, after a fit of force constants to given forces (8 atoms, 1,430 q-points): 3.0 min on 16 vCPUs (AMD EPYC).", "Together these used 13 vCPU-hours."]}}